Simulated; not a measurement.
{"subject": "A step of wet etching: the Hf–N bond of Hf(OH)₃–NH₂, attacked in water by water, with 3 further water molecules", "context": "The cluster is a free molecule that stands for one site of the oxidised surface of a nitride of Hf, with no lattice to hold it. A metal starts with at most four neighbours here, fewer than it has in many solids, and so may react far more easily than its film. Its levels include its uptake of water, which is taken to be fast, so they aren't like for like with a nonmetal's. It can take up only the case's own few waters, which it shares with any second metal, so it may still have too few. The etchant is met in rinses and every aqueous bath. Clusters and etchants are crossed systematically, so this needn't be a workable etch, and one step's rate isn't a film's etch rate.", "cluster_smiles": "[OH][Hf:1]([OH])([OH])[NH2:2]", "etchant_smiles": "[OH2:3]", "numbered_atoms": "1 is the centre, 2 leaves it, and 3 or an atom like it attacks. Protons on N, O, S and halogens are free to move, so the names are of the starting forms.", "total_charge": 0, "method": {"search": "A learned potential (OrbMol-v2), with a correction for the solvent that we fitted to DFT, searched at random for the complexes, intermediates and saddles, with protons passing directly or by way of the other molecules. It kept only paths on which the named etchant breaks the named bond, though a water may bind the centre too, and which leave the cluster's other bonds whole. So an attack by another of the molecules, on another bond or on a capping group may be faster. Most of that search ran on a quicker network that we taught to copy the potential, which then refined the lowest. A second search tried more of the waters on each metal, and other ways of sharing them and their protons, at the minima and saddles of the likelier paths, and a third did so again at those that then seemed to decide the barrier. DFT converged those that seemed clearly lower, and ωB97M-V chose among them. B3LYP-D4 binds each of a metal's ligands about 10 kJ/mol more weakly than ωB97M-V. That, and its liking for H₃O⁺, were then allowed for in choosing those forms, the paths and the side wells. All structures are closed shells, so no path by way of radicals, or of the solid's own electrons and holes, was searched.", "structures_and_vibrations": "B3LYP-D4 in PySCF, in a C-PCM continuum of water with SMD's radii (but at least 2 Å for metals), then converged the lowest candidates, followed each saddle downhill to both its ends by relaxations in short steps, and gave the vibrations, by differences of its forces. Its basis is def2-SVP on H to F, and def2-TZVP on heavier atoms without the main groups' f functions, with diffuse functions on N, chalcogens and halogens. Every structure, vibration and energy here is from DFT or beyond. ", "energies": "Final energies are single points by PySCF, in the def2-TZVPD basis with density fitting, in SMD's continuum of water at 25 °C, with SMD18's radii for Br and I and at least 2 Å for each metal. Elements past Kr have def2's scalar-relativistic core potentials, and there is no other relativity, no spin–orbit coupling and no counterpoise correction. The second continuum is C-PCM, with 1.2 times the van der Waals radii (1.32 Å for H, and at least 2.4 Å for metals) and no surface tensions. The values in a vacuum are on the same structures. There most ions with two or more negative charges don't bind their last electrons, which only the basis holds in. CCSD(T) is a composite estimate of its basis limit in a vacuum, with ωB97M-V's solvation energy added: Hartree–Fock in quadruple zeta, MP2's correlation extrapolated from triple and quadruple zeta (both by PySCF), and Psi4's DLPNO-CCSD(T) less its local MP2 in triple zeta, with its normal cut-offs, but for a tight one on pairs and looser ones on triples. The bases are jun-cc-pV(n+d)Z for H, B to F and Al to Cl, cc-pwCVnZ for the d block, and aug-cc-pwCVnZ less its highest diffuse shell for the heavier p block, with core potentials from Cu on. The d block's outer cores and the heavier p block's d shells are correlated, and other cores are frozen. On 14 small reactions of ours, the local approximation was 0.014 eV (0.6% of their mean size) from canonical CCSD(T) on average, and at most 0.04 eV (3%), and bound every complex a little too weakly.", "charges_and_bond_orders": "Charges, Wiberg's bond orders (both in intrinsic atomic orbitals) and frontier levels are ωB97M-V's in SMD. Atoms are numbered by their lines in that point's own structure, and angles are in degrees.", "free_energies": "A free energy adds to each method's energy the zero-point and thermal terms of a rigid rotor and harmonic oscillator, with Grimme's free-rotor entropy for soft modes, at 1 mol/L. Each state is the lowest arrangement that was found for it, with no symmetry number or entropy of conformers, so values are for one bond. Changes of conformer and of hydrogen bonds, the moves of protons away from an intermediate's centre or within the reactants' and products' complexes, and a metal's uptake of water are all taken to be fast.", "barriers_and_rates": "The barrier is the largest rise in free energy along the path, from the separate reactants, their complex, or any intermediate that is reached before that rise's top. B3LYP-D4, with estimated thermal terms, judges which minima off the path are so reached. But where such a minimum seemed deep enough to raise the barrier, and its way in lay within about 30 kJ/mol of that top, ωB97M-V at 25 °C settles it for all methods. Every method's barrier is along the path that is lowest by ωB97M-V, which needn't be its own lowest. Rates are Eyring's, with no tunnelling or recrossing. The continuum is that of pure water at 25 °C at every temperature, which is a rough stand-in for a hot or concentrated bath, and its own entropy is counted in the energy. Bringing molecules together costs a gas's entropy here, so a barrier from the separate reactants probably grows too fast with temperature, by roughly 15 kJ/mol in 100 K, and these rates give no reliable activation energy."}, "known_errors": "These calculations missed their check against measurements, in every method. On 31 measured rates of molecules in water, ωB97M-V's barriers are 13 kJ/mol (17%) off on average, which is over a hundredfold in rate. It orders 49 of 53 clearly different pairs of molecules' rates rightly, but its differences are about as far off as the measured ones are large. Against 19 etch rates of Si, Ge and their compounds, each taken as one site's barrier, it's 27 kJ/mol (30%) off, and orders only 16 of 21 clear pairs rightly, so it doesn't predict selectivities. Its 22 activation energies are 30 kJ/mol (51%) too low on average. No molecule tested an oxidation, fluoride's attack on Si, or any bond of Si or Ge but Si–O, and nothing tested HfO₂, ZrO₂, a low-k film or any III–V compound but AlN. For metals, ωB97M-V's barriers are 15 kJ/mol (29%) too low on average for eight exchanges on dissolved Al and Ga. Against nine etch rates of metals' oxides they are 44 (54%) too low, and order only 8 of 14 clear pairs rightly. In our own tests, three new searches in place of the one, with an earlier and less thorough way of following them up, moved 102 barriers by 4 kJ/mol (6%) on average, 13 of them by over 10, and by at most 26. Converging and vibrating the structures again in a triple-zeta basis on every atom moved 21 smaller cases' barriers by 1.2 kJ/mol (1.4%) on average, and by at most 4. The forces leave out the grid's response. Adding it, on a finer grid, moved 34 structures' free energies by 0.3 kJ/mol on average (0.4% of a typical barrier), and by at most 3.", "separate_reactants": {"about": "The zero of every level is the cluster alone at 1 mol/L, and the etchant together with its waters at 13.8 mol/L, which is pure water's 55.3 shared among such clusters, each in the continuum. Its metal has taken up no more water there, so the other levels include any that it then binds.", "cluster": {"centre": "Hf2", "centre's_charge": 1.83, "centre's_neighbours": [{"atoms": "Hf2–N1", "group": "NH₂, which leaves", "length_ang": 2.054, "bond_order": 0.94, "charge": -1.02, "hydrogen_bonds_accepted": 0}, {"atoms": "Hf2–O3", "group": "OH", "length_ang": 1.99, "bond_order": 0.88, "charge": -0.87, "hydrogen_bonds_accepted": 0, "angle_from_the_leaving_atom": 107}, {"atoms": "Hf2–O4", "group": "OH", "length_ang": 1.997, "bond_order": 0.85, "charge": -0.88, "hydrogen_bonds_accepted": 0, "angle_from_the_leaving_atom": 110}, {"atoms": "Hf2–O5", "group": "OH", "length_ang": 1.996, "bond_order": 0.87, "charge": -0.88, "hydrogen_bonds_accepted": 0, "angle_from_the_leaving_atom": 108}], "highest_filled_eV": -9.414, "lowest_empty_eV": 0.663}, "etchant_with_its_waters": {"molecules": "4 H₂O", "highest_filled_eV": -11.552}}, "mechanism": "hydrolysis, in which the metal's uptake of water isn't counted as a step of its own", "lowest_path_found": [{"point": "the reactants' complex", "molecules": "HfH₉NO₅ + 2 H₂O", "free_energy_at_25_C_kJ_per_mol": {"ωB97M-V": -121.8, "PBE0-D3(BJ)": -108.6, "r²SCAN-D4": -122.5, "LC-ωPBE-D3(BJ)": -122.8, "ωB97M-V in C-PCM": -139.5}, "energy_without_thermal_terms_by_ωB97M-V_kJ_per_mol": -178.4, "centre": "Hf2", "centre's_charge": 1.68, "centre's_neighbours": [{"atoms": "Hf2–N5", "group": "NH₃, which leaves", "length_ang": 2.404, "bond_order": 0.32, "charge": -0.8, "hydrogen_bonds_accepted": 0}, {"atoms": "Hf2–O1", "group": "OH", "length_ang": 2.036, "bond_order": 0.78, "charge": -0.9, "hydrogen_bonds_accepted": 0, "angle_from_the_leaving_atom": 84}, {"atoms": "Hf2–O3", "group": "OH", "length_ang": 2.033, "bond_order": 0.78, "charge": -0.9, "hydrogen_bonds_accepted": 0, "angle_from_the_leaving_atom": 85}, {"atoms": "Hf2–O4", "group": "OH", "length_ang": 2.072, "bond_order": 0.69, "charge": -0.86, "hydrogen_bonds_accepted": 1, "angle_from_the_leaving_atom": 172}, {"atoms": "Hf2–O6", "group": "OH₂", "length_ang": 2.324, "bond_order": 0.31, "charge": -0.72, "hydrogen_bonds_accepted": 0, "angle_from_the_leaving_atom": 81}, {"atoms": "Hf2–O9", "group": "OH", "length_ang": 2.023, "bond_order": 0.82, "charge": -0.88, "hydrogen_bonds_accepted": 0, "angle_from_the_leaving_atom": 88}]}, {"point": "saddle 1", "what": "Between the two ends of its descents, Hf2–N5 breaks.", "unstable_mode_per_cm": "201i", "that_mode_mostly_changes": ["Hf2–N5"], "free_energy_at_25_C_kJ_per_mol": {"ωB97M-V": -75.3, "PBE0-D3(BJ)": -55.4, "r²SCAN-D4": -75.8, "LC-ωPBE-D3(BJ)": -69.7, "ωB97M-V in C-PCM": -89.5}, "energy_without_thermal_terms_by_ωB97M-V_kJ_per_mol": -137.9, "centre": "Hf2", "centre's_charge": 1.69, "centre's_neighbours": [{"atoms": "Hf2–N5", "group": "NH₃, which leaves", "length_ang": 3.003, "bond_order": 0.13, "charge": -0.84, "hydrogen_bonds_accepted": 1}, {"atoms": "Hf2–O1", "group": "OH", "length_ang": 2.038, "bond_order": 0.76, "charge": -0.91, "hydrogen_bonds_accepted": 0, "angle_from_the_leaving_atom": 75}, {"atoms": "Hf2–O3", "group": "OH", "length_ang": 2.082, "bond_order": 0.65, "charge": -0.88, "hydrogen_bonds_accepted": 1, "angle_from_the_leaving_atom": 76}, {"atoms": "Hf2–O4", "group": "OH", "length_ang": 2.046, "bond_order": 0.78, "charge": -0.89, "hydrogen_bonds_accepted": 0, "angle_from_the_leaving_atom": 137}, {"atoms": "Hf2–O6", "group": "OH", "length_ang": 2.041, "bond_order": 0.79, "charge": -0.89, "hydrogen_bonds_accepted": 0, "angle_from_the_leaving_atom": 137}, {"atoms": "Hf2–O8", "group": "OH₂", "length_ang": 2.374, "bond_order": 0.27, "charge": -0.71, "hydrogen_bonds_accepted": 0, "angle_from_the_leaving_atom": 62}, {"atoms": "Hf2–O9", "group": "OH₂", "length_ang": 2.36, "bond_order": 0.29, "charge": -0.72, "hydrogen_bonds_accepted": 0, "angle_from_the_leaving_atom": 64}]}, {"point": "the products' complex", "molecules": "HfH₇O₆⁻ + NH₄⁺ + H₂O", "free_energy_at_25_C_kJ_per_mol": {"ωB97M-V": -107.3, "PBE0-D3(BJ)": -94.6, "r²SCAN-D4": -112.7, "LC-ωPBE-D3(BJ)": -108.2, "ωB97M-V in C-PCM": -121.0}, "energy_without_thermal_terms_by_ωB97M-V_kJ_per_mol": -170.6, "centre": "Hf2", "centre's_charge": 1.68, "centre's_neighbours": [{"atoms": "Hf2–N5", "group": "NH₄, which leaves", "length_ang": 4.195, "bond_order": 0, "charge": -0.63, "hydrogen_bonds_accepted": 0}, {"atoms": "Hf2–O1", "group": "OH", "length_ang": 2.068, "bond_order": 0.72, "charge": -0.93, "hydrogen_bonds_accepted": 0}, {"atoms": "Hf2–O3", "group": "OH", "length_ang": 2.132, "bond_order": 0.56, "charge": -0.9, "hydrogen_bonds_accepted": 1}, {"atoms": "Hf2–O4", "group": "OH", "length_ang": 2.038, "bond_order": 0.79, "charge": -0.9, "hydrogen_bonds_accepted": 0}, {"atoms": "Hf2–O6", "group": "OH", "length_ang": 2.055, "bond_order": 0.75, "charge": -0.92, "hydrogen_bonds_accepted": 0}, {"atoms": "Hf2–O8", "group": "OH", "length_ang": 2.128, "bond_order": 0.57, "charge": -0.9, "hydrogen_bonds_accepted": 1}, {"atoms": "Hf2–O9", "group": "OH₂", "length_ang": 2.374, "bond_order": 0.28, "charge": -0.72, "hydrogen_bonds_accepted": 0}]}], "barrier": {"at_25_C_kJ_per_mol": {"ωB97M-V": 46.5, "PBE0-D3(BJ)": 53.3, "r²SCAN-D4": 46.7, "LC-ωPBE-D3(BJ)": 53.1, "ωB97M-V in C-PCM": 50.1}, "range_over_the_methods_kJ_per_mol": 6.8, "that_range_as_percent_of_ωB97M-V's_barrier": 15, "by_ωB97M-V_it_runs": "from the reactants' complex to saddle 1", "its_parts_by_ωB97M-V_kJ_per_mol": {"energy_in_a_vacuum": 40.8, "the_continuum": -0.3, "zero_point_energy": 3.8, "thermal_enthalpy": -3.2, "minus_T_times_entropy": 5.3}, "the_same_rise_by_the_structures'_B3LYP-D4_kJ_per_mol": 60.0}, "rates": [{"celsius": 25, "barrier_by_ωB97M-V_kJ_per_mol": 46.5, "log10_of_the_rate_per_second_in_pure_water": {"ωB97M-V": 4.6, "PBE0-D3(BJ)": 3.5, "r²SCAN-D4": 4.6, "LC-ωPBE-D3(BJ)": 3.5, "ωB97M-V in C-PCM": 4.0}}, {"celsius": 80, "barrier_by_ωB97M-V_kJ_per_mol": 47.2, "log10_of_the_rate_per_second_in_pure_water": {"ωB97M-V": 5.9, "PBE0-D3(BJ)": 4.9, "r²SCAN-D4": 5.9, "LC-ωPBE-D3(BJ)": 4.9, "ωB97M-V in C-PCM": 5.4}}, {"celsius": 160, "barrier_by_ωB97M-V_kJ_per_mol": 48.1, "log10_of_the_rate_per_second_in_pure_water": {"ωB97M-V": 7.2, "PBE0-D3(BJ)": 6.3, "r²SCAN-D4": 7.1, "LC-ωPBE-D3(BJ)": 6.4, "ωB97M-V in C-PCM": 6.7}}], "net_reaction": {"about": "That bond's reaction with the neutral reagent, between separate molecules in the continuum with no explicit water, each at 1 mol/L but for water, which is pure. Against eight measured equilibria, ωB97M-V's net reactions are 28 kJ/mol (109%) too favourable for the four in which HF replaces a borate's OH, and 6 (47%) off on average for the rest.", "smiles": "O + [NH2][Hf]([OH])([OH])[OH] >> N + [OH][Hf]([OH])([OH])[OH]", "free_energy_at_25_C_kJ_per_mol": {"ωB97M-V": -71.0, "PBE0-D3(BJ)": -68.7, "r²SCAN-D4": -73.1, "LC-ωPBE-D3(BJ)": -71.9, "CCSD(T)": -71.5, "ωB97M-V in C-PCM": -69.5}, "energy_without_thermal_terms_by_ωB97M-V_kJ_per_mol": -62.8}, "starts_in_the_search": 10449, "series": ["M(OH)₃–NH₂, in which what changes is the element M", "Hf(OH)₃–NH₂ with each etchant"], "structures_ang": {"the separate cluster": ["N 1.105 -0.225 -1.307", "Hf -0.264 0.081 0.194", "O -0.739 -1.718 0.900", "O 0.522 1.240 1.619", "O -1.797 1.097 -0.579", "H 1.235 0.368 -2.128", "H 1.769 -0.999 -1.350", "H -0.648 -2.032 1.810", "H 1.457 1.468 1.714", "H -2.638 0.719 -0.873"], "the reactants' complex": ["O -0.084 0.779 2.542", "Hf 0.701 0.622 0.671", "O 1.264 -0.179 -1.111", "O -0.632 1.925 -0.235", "N 2.031 -1.132 1.637", "O -0.823 -1.128 0.540", "O -1.902 -1.481 -1.861", "O -1.737 1.137 -2.531", "O 2.260 1.876 0.969", "H -0.624 0.180 3.073", "H 1.010 -0.996 -1.556", "H -1.205 2.487 0.305", "H 2.346 -0.908 2.585", "H 2.872 -1.336 1.090", "H -1.356 1.487 -1.673", "H -1.555 -1.110 1.175", "H -1.228 -1.310 -0.360", "H -1.334 -1.986 -2.462", "H -1.868 -0.543 -2.192", "H 1.512 -2.012 1.705", "H 2.948 2.057 0.314", "H -2.598 1.571 -2.627"], "saddle 1": ["O -0.098 0.669 2.320", "Hf 0.575 -0.443 0.749", "O 0.821 -0.731 -1.298", "O 0.071 -2.309 1.418", "N -0.855 1.896 -0.478", "O 2.466 -0.856 1.396", "O -1.530 -0.877 -2.497", "O 1.858 1.484 0.223", "O -1.690 -0.786 0.179", "H -0.383 1.591 2.285", "H 1.492 -0.222 -1.774", "H 0.697 -2.825 1.943", "H -0.827 2.909 -0.332", "H -0.942 1.753 -1.487", "H 2.290 1.896 0.988", "H 2.682 -1.703 1.807", "H -0.573 -0.853 -2.201", "H -1.654 -1.746 -2.907", "H 1.130 2.082 -0.038", "H -1.735 1.579 -0.067", "H -1.827 -0.882 -0.802", "H -1.967 -1.629 0.573"], "the products' complex": ["O 2.451 0.131 1.996", "Hf 1.306 -0.743 0.513", "O -0.024 -1.303 -1.057", "O 2.924 -1.583 -0.398", "N -2.149 0.167 -1.686", "O 0.825 -2.369 1.675", "O -1.125 2.221 -0.015", "O 1.204 1.150 -0.453", "O -0.625 0.107 1.600", "H 2.811 1.026 1.937", "H -0.258 -2.241 -1.094", "H 2.820 -2.065 -1.230", "H -2.006 1.066 -1.188", "H -1.302 -0.470 -1.466", "H -0.174 1.954 -0.238", "H 0.096 -2.429 2.305", "H -2.220 0.337 -2.694", "H -1.107 3.154 0.245", "H 1.925 1.758 -0.238", "H -3.017 -0.271 -1.361", "H -0.990 0.916 1.159", "H -1.364 -0.514 1.688"]}, "run_times": ["search by a learned potential (OrbMol-v2) plus a model of solvation, 7 runs (10 to 22 atoms): 53 to 1,317 s each on 16 vCPUs (AMD EPYC, Intel Xeon).", "convergence of saddles, with the descents to their ends, by B3LYP-D4 in C-PCM water, in PySCF, 2 runs (22 atoms): 356 to 610 s each on 8 vCPUs (AMD EPYC, Intel Xeon).", "relaxation of the lowest candidates by B3LYP-D4 in C-PCM water, in PySCF, 2 runs (22 atoms): 387 to 424 s each on 8 vCPUs (AMD EPYC).", "vibrations by B3LYP-D4 in C-PCM water, in PySCF, 4 runs (22 atoms): 468 to 670 s each on 16 vCPUs (AMD EPYC, Intel Xeon).", "def2-TZVPD single points in PySCF, in four functionals in SMD water, and in ωB97M-V also in C-PCM and a vacuum, 10 runs (3 to 22 atoms): 14 to 660 s each on 4 vCPUs (AMD EPYC).", "search by a learned potential (OrbMol-v2) plus a model of solvation, 4 runs (3 to 10 atoms): 10 to 290 s each on 4 vCPUs (AMD EPYC).", "relaxation of the lowest candidates by B3LYP-D4 in C-PCM water, in PySCF, 6 runs (3 to 12 atoms): 17 to 279 s each on 4 vCPUs (AMD EPYC, Intel Xeon).", "vibrations by B3LYP-D4 in C-PCM water, in PySCF, 6 runs (3 to 12 atoms): 7 to 259 s each on 4 vCPUs (AMD EPYC, Intel Xeon)."]}